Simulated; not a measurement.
{"formula": "Ba2Au4Zn3Sn", "space_group": "P-4m2", "property": "Bader charges", "method": {"name": "r²SCAN, with Bader's analysis of the density", "program": "our DFT code", "known_error": "In our tests on over 100 crystals, our DFT code's and VASP's mean charges of an element differed by 0.01 e in the median, and by about 0.3 e at most, in perchlorates, where our DFT code's match a calculation with all the electrons."}, "notes": ["Sites are numbered by element in the order of the structure's list, and are given only where an element's atoms differ by 0.05 e or more.", "A Bader charge is not an oxidation state: in a salt it's usually smaller, and in an alloy it also counts how the atoms share the space.", "Our own script averages the atoms' charges, and gives any maximum of the density on a bond between two like atoms of a non-metal or metalloid to those atoms.", "Electrons between the atoms, as in an electride, count as an atom's unless the density has a maximum there.", "The values leave out spin–orbit coupling."], "values": {"mean_charges_e": {"Ba": 1.33, "Au": -0.96, "Zn": 0.3, "Sn": 0.26}, "charges_of_unlike_sites_e": {"Au1": -0.79, "Au2": -0.79, "Au3": -1.12}, "mean_basin_volumes_Å3": {"Ba": 25.9, "Au": 27.7, "Zn": 16.3, "Sn": 23.7}}, "structure": {"cell": {"a": 4.73, "c": 10.508}, "sites": [["Ba", "2g", 0, 0.5, 0.24], ["Au", "1a", 0, 0, 0], ["Au", "1b", 0.5, 0.5, 0], ["Au", "2g", 0, 0.5, 0.6357], ["Zn", "1c", 0.5, 0.5, 0.5], ["Zn", "2g", 0, 0.5, 0.8843], ["Sn", "1d", 0, 0, 0.5]], "relaxed_in": "r²SCAN", "starting_structure": "a calculated one from the Alexandria database"}, "ground_state": {"method": "r²SCAN", "program": "our DFT code", "energy_above_hull_meV_per_atom": 33, "magnetic_order": "none"}, "run_times": {"this_property": ["Our DFT code, r²SCAN single point with Bader charges (10 atoms, 384 k-points): 47 s on 4 vCPUs (AMD EPYC)."]}}